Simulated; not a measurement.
{"title": "Ga in place of Al, by its depth in H-covered AlN(0001)-2×2 with N adatoms", "sort": "surface segregation", "process": "epitaxy on AlN from the vapour, or its doping, pretreatment or contamination", "equation": "Ga (deep) + Al (shallow) → Ga (shallow) + Al (deep)", "surface": "H-covered AlN(0001)-2×2 with N adatoms: the face that ends in Al, with one adatom over a hollow and one rest atom in each 2×2 unit. Each dangling bond bears H.", "series": [{"series": "surface segregation, as the dopant changes (its sublattice: cation sites; crystal: AlN; face: (0001)-2×2 with N adatoms; cover: H)", "what_changes": "the dopant", "here": "Ga"}, {"series": "surface segregation, as the face changes (dopant: Ga; its sublattice: cation sites; crystal: AlN; cover: H)", "what_changes": "the face", "here": "(0001)-2×2 with N adatoms"}], "method": {"slab": "The slab has 10 atomic layers, and was built at the bulk's r²SCAN+rVV10 lattice constants. Its lowest two layers are held, as is the underside's ending of H on three dangling bonds in four and BF₃ on the fourth. The top's reconstruction and cover were chosen, and weren't tested against others. The dopant was relaxed from the lattice's sites. No other form, such as an interstitial, was searched for. For this record DFT relaxed all but the 45 held atoms of the slab's 150 (Al₅₉GaB₃N₆₃H₁₅F₉), in a periodic cell of 10.75 by 10.75 Å at 120° (1.00 nm²) that is 27.5 Å high. Any DFT that went into making the slab beforehand, as for its lattice constants, was done in our DFT code, another plane-wave PAW code.", "dft": "Plane-wave PAW DFT in VASP 6.6.1, with a cutoff of 500 eV, a 2×2 mesh of k-points shifted from Γ by 0.5 and 0.5 of a step, Gaussian smearing of 0.02 eV and a dipole correction. The PAW datasets are VASP's Al, B_GW, F_GW_new, Ga_d, H_GW and N_GW_new, whose projectors are applied in real space on slabs. Structures were converged on r²SCAN+rVV10's own forces, to 0.03 eV/Å unless a doubt says otherwise, by our optimiser, in which a learned potential only chooses the next point. Each energy is then a single point from a fresh start, with its total moment held at a whole number. Where a closed shell on a slab had orbitals that polarise easily, or a narrow gap, a start with opposed moments was tried too, and a triplet if that won, if the gap was narrow or, in r²SCAN+rVV10, if one atom had filled and empty levels close together. A molecule with a small gap was tried at other total moments. Other methods began from r²SCAN+rVV10's moments, and on a slab kept an open shell's total. The lowest state is given, and that search can miss a lower one. The values in HSE06-D3(BJ), rev-vdW-DF2 and RPBE are such single points on r²SCAN+rVV10's structures, and not those methods' own minima or saddles. RPBE has no dispersion term, so can put a state that dispersion binds, as it does a large adsorbed molecule, far too high. The values on a finer k-mesh are single points on the same structures. Short launches in RPBE start each run, seed its spins, and print the charges of r²SCAN+rVV10's orbitals, which they then hold still. Their energies and forces, of which VASP can warn, aren't used.", "search": "Each slab was relaxed by DFT from the built lattice, with no search for rebuilt forms, so a lower form may exist."}, "known_errors": ["This sort of step missed our check against measurements. Against 6 measured segregation enthalpies on Si(001) and Ge(001), r²SCAN+rVV10 was off by 0.29 eV on average (53% of their mean size), and too low in 4. On the same structures the error was 0.30 eV (53%) in HSE06-D3(BJ), 0.26 eV (47%) in rev-vdW-DF2, 0.28 eV (51%) in RPBE. Of 9 differences over 0.3 eV between those cases, r²SCAN+rVV10 had the right sign in 8, and was off by 0.39 eV (72%) on average. The references are all one laboratory's, from growth that may not have reached equilibrium, and no compound was checked. These checks, and any counts of repeated searches, are from calculations in our DFT code, another code. On our DFT code's structures for 81 cases, VASP's barriers and energies differed from that code's by a mean 0.016 eV in r²SCAN+rVV10 (1.4% of their mean size), by 0.009 eV or less in HSE06-D3(BJ) and RPBE (under 1%), and by 0.031 eV in rev-vdW-DF2 (3%). In the 38 quickest of 64 cases that were repeated whole, r²SCAN+rVV10's values differed by a median 0.013 eV (1%). But three of those searches ended with another path or site, and had values up to fourfold, or 1.5 eV, apart.", "In our DFT code, a finer k-mesh moved barriers and reaction energies by under 0.01 eV on average (under 1%), and by 0.17 eV at most.", "Segregation energies can depend more on the k-mesh than that average, where the dopant gives a carrier. A dopant can also give its carrier to the surface's own states, and its energy then needn't have levelled off by the deep reference's layer. Those tests were in our DFT code.", "Energies are electronic ones, extrapolated to no smearing, with no zero-point, thermal or entropy terms and no spin–orbit coupling. They hold for this slab and coverage, and the slab's size wasn't varied for this case."], "values": [{"quantity": "segregation energy to the top atomic layer (a covered site)", "definition": "The neutral slab's energy with the Ga atom there, less that with it in the fifth atomic layer, so it's negative where the shallower site is favoured. There is one Ga atom to 100 Å² of the face, so neither state is the dilute bulk's. Where a layer has several such sites, the lowest counts. In a covered site the Ga atom starts bonded to that site's H.", "eV": {"r²SCAN+rVV10": -0.38, "HSE06-D3(BJ)": -0.38, "rev-vdW-DF2": -0.39, "RPBE": -0.4, "r²SCAN+rVV10 on a finer k-mesh": -0.38}, "agreement": "The slab's 3 methods with dispersion agree on the sign, and span 0.01 eV, or 3% of r²SCAN+rVV10's value. RPBE, without dispersion, has the same sign as r²SCAN+rVV10."}, {"quantity": "segregation energy to the top atomic layer (a site that bears an adatom)", "definition": "As for the value before, at this site.", "eV": {"r²SCAN+rVV10": -0.19, "HSE06-D3(BJ)": -0.2, "rev-vdW-DF2": -0.21, "RPBE": -0.23, "r²SCAN+rVV10 on a finer k-mesh": -0.19}, "agreement": "The slab's 3 methods with dispersion agree on the sign, and span 0.02 eV, or 11% of r²SCAN+rVV10's value. RPBE, without dispersion, has the same sign as r²SCAN+rVV10."}, {"quantity": "segregation energy to the third atomic layer", "definition": "As for the value before, at this site.", "eV": {"r²SCAN+rVV10": -0.25, "HSE06-D3(BJ)": -0.23, "rev-vdW-DF2": -0.24, "RPBE": -0.28, "r²SCAN+rVV10 on a finer k-mesh": -0.25}, "agreement": "The slab's 3 methods with dispersion agree on the sign, and span 0.02 eV, or 8% of r²SCAN+rVV10's value. RPBE, without dispersion, has the same sign as r²SCAN+rVV10."}], "notes": ["HSE06-D3(BJ)'s exact exchange is on VASP's coarser grid (PRECFOCK = Fast). "], "states": {"about": "All of these are r²SCAN+rVV10's, unless a key names another method. An atom's number is its place in the cell, and a bonded neighbour is any atom within about 1.3 times the sum of the covalent radii, which at a saddle can be a mere contact. A slab's gap and edges are those of the whole thin slab at its k-points, surface states and underside included, so they aren't the material's own. Those points omit Γ, so they can overstate even the slab's gap, and serve only to compare states. The dipole is the whole cell's, and is positive where its positive end is on top. Bader's charges are from VASP's smooth valence density, in basins that critic2 found, and in tests lay up to 0.23 e from those of our DFT code (about 6% of Si's, and 10% of H's). ", "each": [{"state": "Ga in the top atomic layer (a covered site)", "formula": "Al₅₉GaB₃N₆₃H₁₅F₉", "forms_relaxed_by_dft": 1, "bonded_neighbours_Å": {"Ga3": "H150 1.58, N17 1.93, N15 1.93, N13 1.94"}, "bader_charges_e": {"Ga3": 1.44}, "gap_eV": {"r²SCAN+rVV10": 4.25, "HSE06-D3(BJ)": 5.0}, "band_edges_from_the_vacuum_eV": {"r²SCAN+rVV10": {"highest_filled": -6.2, "lowest_empty": -1.94}, "HSE06-D3(BJ)": {"highest_filled": -6.73, "lowest_empty": -1.73}}, "dipole_e_Å": 1.0, "positions_Å": "Ga3 0.90 1.55 18.62; N13 1.79 0.01 17.88; N15 -0.89 1.55 17.88; N17 1.79 3.10 17.87; H150 0.90 1.56 20.20"}, {"state": "Ga in the top atomic layer (a site that bears an adatom)", "formula": "Al₅₉GaB₃N₆₃H₁₅F₉", "forms_relaxed_by_dft": 1, "bonded_neighbours_Å": {"Ga6": "N17 1.95, N20 1.95, N16 2.04, N143 2.07"}, "bader_charges_e": {"Ga6": 1.56}, "gap_eV": {"r²SCAN+rVV10": 4.15, "HSE06-D3(BJ)": 4.93}, "band_edges_from_the_vacuum_eV": {"r²SCAN+rVV10": {"highest_filled": -6.26, "lowest_empty": -2.11}, "HSE06-D3(BJ)": {"highest_filled": -6.79, "lowest_empty": -1.87}}, "dipole_e_Å": 0.95, "positions_Å": "Ga6 3.51 3.24 18.67; N16 4.51 1.50 18.32; N17 1.73 3.08 17.88; N20 4.53 4.70 17.88; N143 2.66 4.71 19.85"}, {"state": "Ga in the third atomic layer", "formula": "Al₅₉GaB₃N₆₃H₁₅F₉", "forms_relaxed_by_dft": 2, "bonded_neighbours_Å": {"Ga28": "N42 1.97, N37 1.97, N40 1.97, N16 2.19"}, "bader_charges_e": {"Ga28": 1.55}, "gap_eV": {"r²SCAN+rVV10": 4.22, "HSE06-D3(BJ)": 5.0}, "band_edges_from_the_vacuum_eV": {"r²SCAN+rVV10": {"highest_filled": -6.34, "lowest_empty": -2.12}, "HSE06-D3(BJ)": {"highest_filled": -6.88, "lowest_empty": -1.88}}, "dipole_e_Å": 0.95, "positions_Å": "N16 4.48 1.55 18.43; Ga28 4.48 1.55 16.24; N37 3.58 -0.01 15.47; N40 6.29 1.55 15.47; N42 3.58 3.12 15.47"}, {"state": "Ga in the fifth atomic layer", "formula": "Al₅₉GaB₃N₆₃H₁₅F₉", "forms_relaxed_by_dft": 2, "bonded_neighbours_Å": {"Ga54": "N42 1.94, N64 1.94, N65 1.95, N68 1.95"}, "bader_charges_e": {"Ga54": 1.6}, "gap_eV": {"r²SCAN+rVV10": 4.34, "HSE06-D3(BJ)": 5.09}, "band_edges_from_the_vacuum_eV": {"r²SCAN+rVV10": {"highest_filled": -6.34, "lowest_empty": -2.0}, "HSE06-D3(BJ)": {"highest_filled": -6.88, "lowest_empty": -1.79}}, "dipole_e_Å": 0.96, "positions_Å": "N42 3.60 3.08 15.56; Ga54 3.59 3.09 13.62; N64 4.50 1.51 12.95; N65 1.75 3.11 12.96; N68 4.49 4.69 12.96"}]}, "run_times": ["r²SCAN+rVV10 relaxation in VASP, with the learned potential PET-MAD choosing the steps, 6 runs (150 atoms): 1,163 to 1,599 s each on 32 vCPUs (AMD EPYC, Intel Xeon).", "r²SCAN+rVV10 single point in VASP, after a rough start in RPBE, 10 runs (150 atoms): 421 to 1,262 s each on 32 vCPUs (AMD EPYC, Intel Xeon).", "rev-vdW-DF2 single point in VASP, after a rough start in RPBE, 4 runs (150 atoms): 314 to 489 s each on 32 vCPUs (AMD EPYC, Intel Xeon).", "RPBE single point in VASP, after a rough start in RPBE, 4 runs (150 atoms): 221 to 369 s each on 32 vCPUs (AMD EPYC, Intel Xeon).", "HSE06-D3(BJ) single point in VASP, after a rough start in RPBE, 4 runs (150 atoms): 2,675 to 3,709 s each on 32 vCPUs (AMD EPYC, Intel Xeon)."]}